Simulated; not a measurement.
{"formula": "ZrSe2", "space_group": "P-3m1", "property": "point defect", "of": {"defect": "N on Se's site"}, "method": {"name": "r²SCAN+rVV10 supercell at one k-point, searched from several starting structures in PBEsol, corrected for its size, and set against HSE06's band edges", "program": "VASP 6.6.1, with our DFT code for the band edges and the permittivity, and pydefect 0.10.1 for the correction", "known_error": "Twenty-four acceptors' levels were 0.26 eV from measured ones on average, and mostly too deep; formation energies were 0.5 eV off for Schottky and Frenkel pairs, nearly all in halides, and a like calculation of neutral oxygen vacancies was 0.8 eV off."}, "notes": ["Charges from +1 to −1 were calculated, in a supercell of 54 atoms whose images lie 11.4 Å apart. There, at one mean-value k-point, away from Γ, VASP relaxed seven defect structures with PBEsol, and then, with r²SCAN+rVV10, the best at each charge that the defect held. A relaxation stops, often at its first step in the second functional, once it is predicted to gain under 4 meV more in the first or 8 meV in the second, and that gain is counted. One that runs out of steps may have up to 50 meV left. The size correction (after Kumagai and Oba) uses a static permittivity of 7 to 58 by axis.", "N₂ is taken as no richer than at 1000 K and 1 bar, and all else is at 0 K.", "Only the nearest neighbours are listed, so longer bonds may be left out."], "caution": "Some of these results are doubtful; see the notes after them.", "values": {"host_band_gap_eV": 0.96, "stable_charges": [0, -1], "transition_levels": [{"charges": "0/-1", "above_valence_band_eV": 0.01, "below_conduction_band_eV": 0.96, "kind": "shallow acceptor"}], "formation_energy_with_fermi_level_at_valence_band_top_eV": {"0": 1.37, "-1": 1.38}, "formation_energy_with_fermi_level_in_mid_gap_eV": 0.9, "growth_for_these_energies": {"favours_the_defect": "most", "chemical_potentials_from_elements_at_0_K_eV": {"N": -1.03, "Se": -0.58}, "in_equilibrium_with": ["N₂ gas at 1000 K and 1 bar", "solid Zr₂N₂Se from the Materials Project"]}}, "structure": {"cell": {"a": 3.788, "c": 6.183}, "sites": [["Zr", "1a", 0, 0, 0], ["Se", "2d", "1/3", "2/3", 0.2537]], "relaxed_in": "r²SCAN+rVV10", "starting_structure": "a calculated one from the Materials Project"}, "ground_state": {"method": "r²SCAN+rVV10", "program": "our DFT code", "energy_above_hull_meV_per_atom": 0, "magnetic_order": "none"}, "notes_on_the_results": {"notes": ["Aligned by the mean electrostatic potential, HSE06's valence-band top lies 0.19 eV below r²SCAN+rVV10's, and its conduction-band bottom 0.18 eV above r²SCAN+rVV10's, whose gap is 0.60 eV with the supercell's settings. Unless it is said below, a deep level stays put while those edges move, so its depth changes by that edge's shift.", "The level (0/−1) is shallow: no deeper state of its hole was found by a search that began in PBEsol, and a hydrogen-like model with a calculated band mass of 0.46 free-electron masses binds it by under 0.01 eV.", "At a charge of −1, it has 3 Zr at 2.06 Å, where Se had 3 Zr at 2.69 Å, and lies 0.9 Å off the site.", "With the Fermi level at the valence-band top, the formation energy is 4.24 eV at a charge of +1. By these runs that charge is never stable, and in a larger cell the defect may not keep it.", "The remaining notes are on the crystal's structure and ground state.", "At its size, the gap in r²SCAN+rVV10 is typically 20 to 40% too narrow, by our tests, and can be under half the real one."]}, "run_times": {"this_property": ["Our DFT code, r²SCAN single point, 2 runs (3 atoms): 5 s (144 k-points) and 7 s (576 k-points) on 4 vCPUs (Intel Xeon).", "Our DFT code, r²SCAN single point with band energies, 4 runs (3 atoms): from 4 s (320 k-points, bands at 12 k-points) to 9 s (320 k-points, bands at 33 k-points) on 4 vCPUs, summing to 25 s.", "Our DFT code, HSE06 single point with band energies (3 atoms, 240 k-points, bands at 3 k-points): 26 s on 16 vCPUs (AMD EPYC).", "Our DFT code, r²SCAN DFPT Γ-point phonons, permittivity and Born charges with their ground state (3 atoms, 320 k-points, 1,352-point k-mesh for the density and further k-points of its own for the field's response): 45 s on 4 vCPUs (AMD EPYC).", "pydefect, finite-size charge corrections, 6 runs: 2 to 3 s each on 4 vCPUs (AMD EPYC), summing to 13 s.", "Its runs, timed or not, include those on the perfect crystal, and any on an element, but not those behind its hull of competing phases."]}}